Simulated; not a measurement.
{"film": "amorphous In–Ga–Zn oxide (In:Ga:Zn = 2:1:3)", "defect": "one H in an oxygen vacancy", "method": "Plane-wave PAW DFT in VASP 6.6.1, with the potentials In_d, Ga_d_GW, Zn, O and H, at 450 eV, in a periodic amorphous cell of about 72 metal atoms, made self-consistent at the one k-point (¼, ¼, ¼). Each run begins with a rough one in PBEsol, which in a charged cell gives a BRMIX warning, as it starts from neutral atoms. Every run is a single point at a structure that r²SCAN relaxed in our DFT code, in a cell that a learned potential had quenched. A defect's structure is a minimum from a search about one site. It needn't be the lowest there, nor its charge the stable one. The cell has one defect for about 100 O, and a uniform background cancels any charge. Its O are matched to the perfect film's by the least movement, which also names any vacant site, and a distance from the defect is from the nearest of that site and its H. r²SCAN and LAK are meta-GGAs, and HSE06 is a screened hybrid. A quadrupole coupling, as NMR sees it, is C_Q = eQV_zz/h, where V_zz is the largest principal value in size of the electric field gradient at the nucleus, with the atoms at rest and no spin. η is that tensor's asymmetry, from 0 to 1, and near 1 the sign of C_Q means little. Q is 2.85783 for ²H, −25.58 for ¹⁷O, 772 for ¹¹⁵In, 107 for ⁷¹Ga and 122 for ⁶⁷Zn, in mb (Pyykkö, Mol. Phys. 116, 1328, 2018), the last good to 8%. The cores are frozen, so their polarisation is left out. The atoms described are any H, any hydroxyl's O, the nearest metal to any H on metal and, where electrons are trapped, the nearby metal or pair of metals whose spheres gain most s electrons in r²SCAN. Beside an H, those must also match the metals that hold the electrons in our DFT code. If that leaves no O or no metal, the most changed one is added, which is that within 4 Å whose 1s level the defect moves most, up or down. In, Ga and Zn count as bonded to O within 2.65, 2.35 and 2.5 Å, and to H within 2.45, 2.2 and 2.25, and H to O within 1.3.", "film's_making": "The film is modelled by 7 cubic, periodic and stoichiometric cells of 162 atoms, with no surface and no hydrogen of their own. A learned potential cooled each from a melt, at 10 K/ps from 1,900 to 700 K, at no pressure. 3 more of this film's cells were dropped for beginning to crystallise. r²SCAN relaxed the cells to zero pressure, though a cube keeps a shear stress of about 1 GPa, and aged them: it put a vacancy (neutral, and +2) or a proton at each O, or a hydride beside each metal atom, relaxed, undid that and relaxed again, and kept any form that was over 0.04 eV lower with no O–O or metal–metal bond. A wider search can still find lower ones. A sputtered or ALD film isn't made so, and its structure may differ.", "known_errors": "Against PySCF's r²SCAN with all electrons in 11 small molecules, the gradients at In, Ga and Zn were on average 10 to 12% too small with the usual potentials, and 2 to 4% with semicore ones, which free the next s and p shells. With either they were about 4% too small at O, and 3% too large at H. In four cells of amorphous InGaZnO₄, semicore potentials raised In's by 10%, Ga's by 9% and Zn's by 4%. No value here is corrected for that. In five defects' cells with the usual potentials, a cutoff of 600 eV or four k-points moved an element's in r²SCAN by under 1% on average. No larger cell was tried, and no second code has repeated a film.", "lab_check": "Against seven measured couplings of Zn, Ga and O in crystalline oxides and hydroxides, r²SCAN's median miss was 20%, which misses our bar of 15%, LAK's 20% and HSE06's 18%. r²SCAN's were 20 to 26% too small at three Ga, 43% at the one Zn, and up to 17% too large at three O. With semicore potentials, which we tried afterwards, its median miss was 18%. We found none at In or H, or in a film.", "series": "Quadrupole couplings: single H atoms in oxygen vacancies in amorphous In–Ga–Zn oxide (In:Ga:Zn = 2:1:3)", "cell": {"name": "cell 4, site 117", "atoms_with_no_defect": "In24 Ga12 Zn36 O90", "side_Å": 12.63, "film's_density_g/cm³": 6.06}, "charge": "−1", "hydrogen_is": "H on metal", "metals_about_the_vacant_site_in_the_perfect_film": "In2Zn2", "atoms_within_4_Å_of_the_defect_or_described_below,_by_their_numbers_in_this_cell,_xyz_in_Å": "the vacant site: -1.70 0.82 0.36; H 161: 0.00 0.00 0.00; Zn 65: -1.14 0.92 -1.04; Zn 39: -0.77 -0.89 1.10; In 17: -3.34 0.70 0.95; In 20: -1.00 2.94 1.44; O 88: -0.13 2.61 -0.50; O 77: -2.04 -0.51 2.56; O 117: -1.00 -0.55 -2.39; O 127: -2.70 2.18 2.49; O 96: 0.63 -1.49 2.34; Zn 49: -1.21 -2.19 -1.41; O 129: 0.12 1.52 2.58; O 100: -2.03 -2.21 0.37; O 140: 2.28 -1.95 -0.47; Zn 71: 1.72 2.55 -0.07; O 134: -2.26 1.86 -2.49; Zn 48: 2.18 -1.91 1.41; O 73: -2.25 4.10 0.19; O 128: -4.87 2.10 -0.09; In 4: -3.53 3.24 -1.38; Zn 52: 0.53 -0.10 -3.51; O 106: 1.88 1.04 -2.86; O 133: 3.31 1.37 0.07; In 21: -1.45 0.97 3.95; Zn 40: 1.40 -0.13 3.53; O 125: -4.83 -0.56 2.06; O 156: -0.02 -3.76 -1.15; Zn 70: -0.85 4.32 -1.29", "about_this_form": ["In r²SCAN this form's highest filled level lies over the conduction edge or within 0.3 eV of it, so in a larger cell the band may take its electrons.", "The perfect film here is a lower form of the cell, to which the search for this defect led.", "Its H is bonded as at charge +1, and metals nearby trap the two further electrons. Except in Ga-rich films with no In, such forms nearly always lie over their site's form at +1 in HSE06, even with the Fermi level at the conduction edge."], "nuclei": [{"nucleus": "²H of atom 161", "is": "an H on metal", "neighbours_(and_how_many_O_each_metal_has)": "Zn at 1.61 Å (3 O), Zn at 1.80 Å (3 O); nearest O at 2.65 and 2.66 Å", "C_Q_MHz": {"r²SCAN": 0.055, "LAK": 0.057, "HSE06": 0.056}, "η": {"r²SCAN": 0.51, "LAK": 0.51, "HSE06": 0.53}}, {"nucleus": "¹⁷O of atom 128", "is": "the most changed O within 4 Å", "neighbours_(and_how_many_O_each_metal_has)": "Zn at 1.94 Å (4 O), In at 2.14 Å (5 O), In at 2.18 Å (6 O), In at 2.32 Å (4 O)", "from_the_defect_Å": 3.45, "in_the_perfect_film": "Zn at 2.02 Å (4 O), In at 2.16 Å (5 O), In at 2.20 Å (5 O), In at 2.23 Å (6 O)", "moved_from_there_Å": 0.24, "in_the_perfect_film_in_r²SCAN": {"C_Q_MHz": 2.08, "η": 0.77}, "C_Q_MHz": {"r²SCAN": -1.47, "LAK": -1.41, "HSE06": 1.51}, "η": {"r²SCAN": 0.99, "LAK": 0.96, "HSE06": 0.87}}, {"nucleus": "⁶⁷Zn of atom 39", "is": "the nearest metal to an H on metal", "neighbours": "O at 1.96, 1.96 and 1.97 Å; H at 1.61 Å; nearest metal Zn at 2.83 Å", "from_the_defect_Å": 1.61, "in_the_perfect_film": "O at 1.92, 1.94, 1.99 and 2.00 Å; nearest metal Zn at 2.91 Å", "moved_from_there_Å": 0.26, "s_electrons_gained_in_r²SCAN": 0.05, "in_the_perfect_film_in_r²SCAN": {"C_Q_MHz": 17.6, "η": 0.87}, "C_Q_MHz": {"r²SCAN": 21.5, "LAK": 21.9, "HSE06": 22.0}, "η": {"r²SCAN": 0.67, "LAK": 0.67, "HSE06": 0.7}}, {"nucleus": "¹¹⁵In of atom 17", "is": "a metal with a share of the trapped electrons", "neighbours": "O at 2.23, 2.25, 2.32 and 2.40 Å; nearest metal Zn at 2.98 Å", "from_the_defect_Å": 1.75, "in_the_perfect_film": "O at 2.09, 2.11, 2.13, 2.16 and 2.24 Å; nearest metal Zn at 3.00 Å", "moved_from_there_Å": 0.45, "s_electrons_gained_in_r²SCAN": 0.23, "in_the_perfect_film_in_r²SCAN": {"C_Q_MHz": 186, "η": 0.76}, "C_Q_MHz": {"r²SCAN": -185, "LAK": -200, "HSE06": -200}, "η": {"r²SCAN": 0.25, "LAK": 0.22, "HSE06": 0.23}}], "other_atoms_within_4_Å": {"columns": "the atom (and its neighbours), its distance from the defect in Å, C_Q in MHz in the perfect film in r²SCAN, the same here in r²SCAN, LAK and HSE06, and η here in r²SCAN", "rows": ["Zn 65 (3 O and 1 H, was 4 O) 1.51 -20.2 26.1 25.8 25.8 0.10", "In 20 (5 O, was 6 O) 2.47 -142 191 189 202 0.86", "O 88 (InZn3) 2.53 2.18 -0.99 -1.01 -1.04 0.81", "O 77 (In3Zn) 2.60 -2.54 2.78 2.60 2.90 0.64", "O 117 (Zn4) 2.65 1.32 1.24 1.22 1.26 0.92", "O 127 (In3Zn) 2.71 1.67 -0.45 0.43 0.52 0.75", "O 96 (InZn3) 2.84 2.64 2.17 2.02 2.26 0.63", "Zn 49 (4 O) 2.87 -16.4 -18.5 -18.7 -19.4 0.43", "O 129 (In3Zn) 2.96 2.42 2.81 2.59 2.91 0.89", "O 100 (Zn3) 3.03 4.84 4.63 4.27 4.92 0.43", "O 140 (InGaZn) 3.04 -4.21 4.71 4.43 4.86 0.92", "Zn 71 (4 O) 3.08 -21.7 -21.3 -21.6 -22.3 0.38", "O 134 (In2Zn2) 3.08 -2.16 2.37 2.17 2.53 0.92", "Zn 48 (4 O) 3.22 24.0 25.0 25.5 25.5 0.86", "O 73 (In2Zn2) 3.32 1.57 -1.81 -1.68 -1.98 0.90", "In 4 (6 O) 3.50 -138 106 105 110 0.58", "Zn 52 (4 O) 3.55 26.1 26.3 26.9 27.2 0.77", "O 106 (InZn2) 3.57 3.33 3.18 2.94 3.29 0.60", "O 133 (InGaZn2) 3.58 2.78 2.73 2.52 2.94 0.41", "In 21 (6 O) 3.60 -140 168 168 176 0.58", "Zn 40 (5 O) 3.80 21.3 -20.9 -21.2 -21.6 0.65", "O 125 (In2Zn2) 3.83 2.66 -2.25 -2.16 -2.28 0.79", "O 156 (Ga2Zn) 3.94 5.30 5.35 4.93 5.58 0.34", "Zn 70 (4 O) 3.95 26.1 25.2 25.7 25.5 0.59"]}, "run_times": ["r²SCAN ground state, with core levels and field gradients, in VASP, 2 runs (162 atoms): 372 to 825 s each on 16 vCPUs (AMD EPYC).", "LAK ground state, with core levels and field gradients, in VASP (162 atoms): 634 s on 16 vCPUs (AMD EPYC).", "HSE06 ground state, with core levels and field gradients, in VASP (162 atoms): 4,079 s on 16 vCPUs (AMD EPYC)."]}